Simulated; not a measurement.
{"formula": "NaMg2(SO3)2(OH)·H2O", "space_group": "P-1", "property": "lattice thermal conductivity", "of": {"temperature_K": 300}, "method": {"name": "the phonons' Boltzmann equation with three-phonon, four-phonon and isotope scattering, and wave-like tunnelling between branches, on forces from r²SCAN+rVV10", "program": "The DFT code, phono3py 4.13 and FourPhonon 1.3, with our own scripts for the force constants", "known_error": "Our test against measurement left out runs that failed such a check."}, "notes": ["The crystal is taken as perfectly ordered, and any mixing of its elements on one kind of site, as in a solid solution, would usually lower the conductivity, and greatly if their masses differ widely.", "An element's sites are numbered in the order in which the structure lists them.", "Wavevectors q are in the reciprocal axes of the conventional cell.", "The remaining notes are on the crystal's structure and ground state.", "The gap in r²SCAN+rVV10 is typically 20 to 30% too narrow, by our tests."], "caution": "Some of these results are doubtful; see the notes after them.", "structure": {"cell": {"a": 6.278, "b": 7.675, "c": 8.815, "alpha": 100.29, "beta": 109.63, "gamma": 112.26}, "sites": [["Na", "2i", 0.0679, 0.178, 0.4141], ["Mg", "1a", 0, 0, 0], ["Mg", "1d", 0.5, 0, 0], ["Mg", "2i", 0.3186, 0.8273, 0.3102], ["H", "2i", 0.0518, 0.5567, 0.7679], ["H", "2i", 0.1167, 0.7133, 0], ["H", "2i", 0.1992, 0.4439, 0.2296], ["S", "2i", 0.2571, 0.2582, 0.7999], ["S", "2i", 0.4359, 0.6964, 0.6534], ["O", "2i", 0.0156, 0.8319, 0.3449], ["O", "2i", 0.0987, 0.5168, 0.2141], ["O", "2i", 0.2138, 0.8542, 0.0722], ["O", "2i", 0.2337, 0.0865, 0.8756], ["O", "2i", 0.2861, 0.2509, 0.2307], ["O", "2i", 0.322, 0.7466, 0.7734], ["O", "2i", 0.4054, 0.2444, 0.6977], ["O", "2i", 0.4698, 0.8596, 0.5711]], "relaxed_in": "r²SCAN+rVV10", "starting_structure": "a calculated one from the Materials Project"}, "values": {"conductivity_W_per_m_K": null}, "ground_state": {"method": "r²SCAN+rVV10", "program": "dft", "energy_above_hull_meV_per_atom": 50, "magnetic_order": "none"}, "notes_on_the_results": {"notes": ["The conductivity isn't settled, since much of the heat would pass by tunnelling between modes, which this method overestimates in a crystal of weakly bound layers, chains or molecules.", "The solution itself came to 1.61 W/(m K), as a mean over directions. That and the figures below may be far off, and count as no values. The force constants were fitted to the forces in 142 randomly displaced supercells, with Born charges found by perturbation theory with r²SCAN.", "By direction, the solution came to 1.98 W/(m K) along a, 1.41 along b and 1.75 along c, and its principal values are 1.08, 1.78 and 1.98. The lowest lies 15° from the normal to a and c. The lowest isn't settled, since much of it is tunnelling between modes, which this method overestimates across weakly bound layers or chains.", "The heat capacity is 2.40 MJ/(m³ K). In displacements as large as classical thermal motion's, the cubic forces are 17% of the harmonic ones. The strongest bonds set that figure, which says little of a loosely held atom. Over all the modes, most of which carry little heat, the phonons' widths are on average 5.4% of their frequencies, and would be 2.7% without four-phonon scattering. Four-phonon collisions make 24% of the scattering of those that carry the heat.", "Half of the heat is carried by phonons below 60 cm⁻¹, and nine tenths below 260, in a spectrum that reaches 3670 and whose widest gap runs from 1659 to 3365. Half is carried by free paths of over 12 nm, in modes that hold 0.43% of the heat capacity. Half is carried by phonons that are faster than 2.8 km/s, and half by those that live longer than 3.0 ps. These medians follow whichever modes still carry the heat, so more scattering can raise them.", "By frequency, in steps of 50 cm⁻¹ from zero, the shares of the heat are 36, 35, 8, 6, 3, 4, 2 and 3%, with 3% above 400. By branch, counted from the lowest at each wavevector, the first 6 carry 18, 25, 24, 1, 1 and 3%, and the other 90 together 28%.", "These are the 8 modes with the largest shares of the heat on this mesh of 175 wavevectors, each with its number of equivalent wavevectors, its frequency, speed and lifetime, and their joint share: branch 3 at q = (0, 0, 1/5), ×2, 52 cm⁻¹, 6.1 km/s, 5.9 ps, 5.0%; branch 3 at q = (0, 1/5, 0), ×2, 47 cm⁻¹, 4.4 km/s, 10 ps, 4.9%; branch 3 at q = (0, 1/5, −1/5), ×2, 62 cm⁻¹, 5.5 km/s, 6.4 ps, 4.7%; branch 2 at q = (1/7, −1/5, 0), ×2, 36 cm⁻¹, 3.5 km/s, 13 ps, 3.9%; branch 2 at q = (1/7, 0, −1/5), ×2, 39 cm⁻¹, 4.1 km/s, 7.3 ps, 2.8%; branch 1 at q = (0, 0, 1/5), ×2, 23 cm⁻¹, 2.5 km/s, 17 ps, 2.6%; branch 2 at q = (0, 0, 1/5), ×2, 29 cm⁻¹, 3.5 km/s, 9.2 ps, 2.5%; branch 2 at q = (0, 1/5, 0), ×2, 30 cm⁻¹, 2.9 km/s, 11 ps, 2.5%. The modes nearest Γ also stand for the longer waves that the mesh misses, so their shares, and those of the lowest frequencies, depend on the mesh. The four-phonon rates are sampled at random, so the lifetime and share of a mode that is scattered mostly that way can be far off.", "It would be 29% higher without four-phonon scattering, the same with one isotope of each element, and the same by relaxation times, which treat every collision as resisting the flow. Tunnelling between modes gives 37% of it, or 0.60 W/(m K), which is left out of the shares of the heat above. Our own correction for the longest sound waves, which phono3py's mesh samples poorly, gives 13% of the conductivity. In grains of 100 nm, whose walls scatter every phonon, it is 1.45 W/(m K), or 90% as much. That includes 0.60 W/(m K) of tunnelling, which was calculated again with the walls' scattering added to the modes' widths. Of the heat in those grains, tunnelling aside, half is carried below 62 cm⁻¹ and nine tenths below 277, and the lowest three branches carry 61%. Tunnelling isn't calculated again for the mean values without four-phonon scattering and with one isotope of each element, but is held at 0.60 W/(m K).", "By the fitted force constants, the lowest optical mode at Γ is 85 cm⁻¹, with 62% of its kinetic energy on Na and 32% on O (10% on O7); and the lowest mode of the waves that double the cell, at q = (0, 1/2, 0), is 40 cm⁻¹, moving the atoms mostly along c, with 46% of its kinetic energy on O (11% on O7), 27% on S (15% on S1 and 12% on S2) and 17% on Mg. A mode can be low because its atoms are heavy, so these shares needn't show which atom is held most loosely.", "At 300 K its phonons are strongly damped. Heat then also shifts their frequencies, which is left out, and can change the value by a third or more. The widths and the four-phonon share may be too high, and the conductivity too low, since the crystal has stiff bonds, with phonons up to 3670 cm⁻¹, and where such bonds swing, as in a molecular ion, this method can overstate four-phonon scattering. Hydrogen's zero-point motion is large, and its effect on the force constants is left out. In our test, r²SCAN gave LiH 1.5 times its measured conductivity, and NaH 3 times a pressed pellet's.", "A separate calculation of its harmonic spectrum, by frozen waves, found no imaginary mode at its own wavevectors."]}, "run_times": {"this_property": ["Drawing of randomly displaced supercells: 6 s on 4 vCPUs (AMD EPYC).", "r²SCAN+rVV10 single point, 146 runs: from 4 s (128 atoms, 2 k-points) to 28 s (160 atoms, 6 k-points) on 16 vCPUs (AMD EPYC), summing to 31 min.", "r²SCAN DFPT permittivity and Born charges with their ground state (32 atoms, 36 k-points, further k-points of its own for the field's response): 23 s on 16 vCPUs (AMD EPYC).", "phono3py and FourPhonon, phonon Boltzmann transport with three-phonon scattering and randomly sampled four-phonon processes, after a fit of force constants to given forces (32 atoms, 175 three-phonon q-points): 32 min on 32 vCPUs (Intel Xeon).", "Together these used 25 vCPU-hours."]}}